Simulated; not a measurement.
{"formula": "Y2Rh2Ir3B4", "space_group": "Fmmm", "property": "optical response and colour of a metal", "method": {"name": "r²SCAN", "program": "dft", "known_error": "In our tests on 21 metals, its reflectance near 633 nm missed the measured one by 4 percentage points in the median, but by 19 to 28 in copper, TiN and AuAl₂, and in an earlier test by 38 in VN."}, "notes": ["The spectrum is that of independent particles, without local fields or spin–orbit coupling. The free electrons' damping isn't calculated, but taken as 0.1 eV. The transitions between bands are smeared by 0.1 eV, and their lifetimes, which would smooth peaks and dips, are left out.", "A reflectance is a flat surface's at normal incidence, and the colour is that of its mirror reflection in daylight. They and ε are means over polarisations. The film is free-standing and has that mean ε, and the sunlight is AM1.5G. The sphere is far smaller than the wavelength, and a value for a range is a mean over photon energy.", "The lowest plasmon is taken as the first energy at which ε₁ rises through zero with an ε₂ under 2, or under 5 if that zero is sharp. The strongest peak of energy loss can lie far higher. Over 8 eV ε₁ often grazes zero, so the plasmon can be many eV wide, and another zero could have counted. Its energy hasn't been tested against measurement."], "structure": {"cell": {"a": 5.466, "b": 9.699, "c": 11.32}, "sites": [["Y", "8i", 0, 0, 0.3592], ["Rh", "8f", 0.25, 0.25, 0.25], ["Ir", "4a", 0, 0, 0], ["Ir", "8e", 0.25, 0.25, 0], ["B", "16m", 0, 0.1571, 0.1325]], "relaxed_in": "r²SCAN", "starting_structure": "a calculated one from the Open Quantum Materials Database"}, "values": {"unscreened_plasma_energy_of_free_electrons_eV": 3.11, "least_unscreened_plasma_energy_over_polarisations_eV": 2.69, "polarisation_of_plasmon_and_onset": "along b", "lowest_plasmon_eV": 15.61, "interband_onset_eV": null, "reflectance_percent": {"450 nm": 47, "550 nm": 50, "633 nm": 52, "650 nm": 51}, "permittivity_at_633_nm": {"ε1": 7.5, "ε2": 23}, "interband_ε2": {"0.5 eV": 24, "0.75 eV": 14, "1 eV": 17, "1.25 eV": 28, "1.5 eV": 24, "2 eV": 23, "3 eV": 14, "5 eV": 8.8}, "colour_CIELAB": {"L*": 77, "a*": 0, "b*": 4, "C*": 4}, "sunlight_absorbed_by_an_opaque_piece_percent": 49, "daylight_through_a_10_nm_film_percent": 22, "width_of_hyperbolic_range_eV": 0.0, "absorption_of_a_small_sphere_in_water_um2_per_um3": {"400 to 700 nm": 14, "700 to 1350 nm": 3.8}, "mean_interband_ε2_from_800_to_2500_nm": 21}, "ground_state": {"method": "r²SCAN", "program": "dft", "energy_above_hull_meV_per_atom": 51, "magnetic_order": "none"}, "notes_on_the_results": {"notes": ["The free electrons' plasma energy is 3.11 eV (2.7 along a, 3.8 along b and 2.7 along c). The plasmon is given for light polarised along b, where the crystal conducts best. That polarisation's ε₁ first rises through zero at 0.83 eV, but with an ε₂ of 10 that is too damped to count as a plasmon. The lowest zero that is sharp, or has little loss, is the plasmon at 15.61 eV.", "Up to 8 eV, the mean ε₂ of the transitions between bands has local peaks of 26 at 0.6 eV and 28 at 1.3 eV. For light polarised along b, the ε₂ of the transitions between bands is already over 1 at 0.3 eV, the lowest energy that is looked at, so no onset is given. A clear window, in which it stays under 1 just above the plasmon, is looked for only where the plasmon lies under 5 eV.", "At 633 nm, depending on the polarisation, it reflects 49% along a, 52% along b and 54% along c, a contrast of 5 points.", "The absorption of a small sphere of it in water has no strong, clear peak between 0.5 and 5 eV, but rises to 41 μm² per μm³ by 5 eV. The sphere's plasmon needs ε₁ near −3.5 and a small ε₂.", "From 6.13 eV to 7.16 eV, ε₁ is negative for one polarisation and positive for another, and that is the widest of several such stretches. But to count as hyperbolic it has to be larger in size than ε₂ in both, and no such range is 0.05 eV wide. Within that stretch it comes nearest at 6.75 eV, where ε is −0.18 + 5.9i along a, 1.4 + 8.3i along b and −1.3 + 7.9i along c.", "The remaining notes are on the crystal's structure and ground state.", "The crystal lies 51 meV per atom above another structure of this formula, one from OQMD in space group Fmmm too but with its atoms arranged differently."]}, "run_times": {"this_property": ["r²SCAN single point with independent-particle optics (11 atoms, 8×8×8 k-mesh, 143 bands, k·p interpolation between the k-points): 3.6 min on 4 vCPUs (Intel Xeon)."]}}